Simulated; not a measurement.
{"subject": "Diffusion of one Mn adatom on W(110) under 1.5% of biaxial tension", "series": ["Adatoms on W(110) under 1.5% of biaxial tension, in which the adatom changes", "Mn adatoms on W(110), under strain, in which the biaxial strain changes"], "substrate": "The cell has W₆₄ and one adatom, in 11.12 × 11.12 Å at 109°, and is 22.2 Å high. It was cut from the bcc crystal (a = 3.162 Å in r²SCAN+rVV10), with close-packed rows along x, and its lowest 32 atoms are held. The clean slab was relaxed in each semilocal method, also from one random shake, which found nothing lower by over 0.02 eV. No other reconstruction was tried, whatever the real face does.", "method": {"r²SCAN+rVV10": "Plane-wave PAW in the DFT code, with a cutoff of 510 eV (the middle of a smooth one), 3 × 3 k-points centred on Γ, Gaussian smearing of 0.15 eV extrapolated to zero, and a dipole correction. Spin is collinear, with a free moment. Each site and saddle is converged to 0.03 eV/Å on DFT's own forces, and each saddle's DFT curvature along its path is negative or nearly zero, unless a doubt says otherwise. Forces had an SCF tolerance of 1e-6 eV an atom, which is looser than the default. Each energy had the default, and the program's search for lower electronic states.", "PBEsol": "Converged in the same way at its own lattice constant (-0.2%), with a cutoff of 420 eV. Its points began at r²SCAN+rVV10's, and it had no search of its own for other sites or paths.", "RPBE": "Converged in the same way at its own lattice constant (+1.1%), with a cutoff of 420 eV. r²SCAN+rVV10's points didn't give its barriers, so it had a search of its own, from those paths.", "search": "The learned potential PET-OMat-S v1.0.0, corrected to this case's 39 r²SCAN+rVV10 points, proposed the structures. From 6 unlike places it found 1 site and traced 2 paths between sites, and 2 exchanges with one surface atom, of which DFT followed the lowest if it came within about 0.6 eV of the hops. Every energy here is DFT's, but which sites a saddle joins, and the stability of each point in other directions, rest on that corrected potential. An exchange that DFT didn't follow can still end far below the adatom's lowest site.", "left_out": "The energies have no zero-point or thermal part, and no spin–orbit coupling. The cell is neutral, and the surface has no defects but those named."}, "known_errors": ["No measurement on a strained, capped, alloyed or partly covered metal was compared. Against 87 measured barriers on flat faces, mostly of metals, r²SCAN+rVV10's median error is 26% (0.08 eV), more often too high than too low, which misses our mark of 20%. Between cases that share an adatom or a substrate and differ by over 0.1 eV, it has the right order in 169 of 186 pairs, with a mean error of 47% of the mean difference. The measurements have errors too, and those of different laboratories sometimes differ severalfold. On the 67 that all three have, the median errors are 25% in r²SCAN+rVV10, 26% in PBEsol and 19% in RPBE.", "Against 26 measured adsorption energies of metal atoms, nearly all on metals, r²SCAN+rVV10's median error is 26% (0.53 eV; always guessing the measured median gives 15%), and it binds too strongly in 21. That misses our mark of 10%.", "A harder search from other starts, begun on another potential, was made for 24 random cases of this sort. It changed none of 31 barriers by over 0.03 eV, and 2 more had a value in only one of the searches. Rearranged structures are only met by chance, and it met one over 0.1 eV below the usual search's lowest in 1 of those cases. In one its lowest site was 1.6 eV (20%) higher.", "In 15 random cases on flat metals, two more layers with a finer k-mesh and more vacuum changed barriers by a mean of 0.01 eV (2% of their mean size) and at most 0.03 eV, and adsorption energies by a mean of 0.04 eV (1% or less of their mean size) and at most 0.14 eV. In 1 case the larger cell gave no barrier. In one more the two cells' lowest sites were unlike structures, 2.8 eV apart.", "In 11 random cases on flat metals, a wider cell changed barriers by a mean of 0.01 eV (3% of their mean size) and at most 0.07 eV, and adsorption energies by a mean of 0.04 eV (1% of their mean size) and at most 0.11 eV. In one more the two cells' lowest sites were unlike structures, 1.1 eV apart."], "meanings": "An adsorption energy is from the clean slab and the free atom, and is negative where the atom binds. A barrier for hopping is the highest saddle on the lowest route that was found from the adatom's lowest site to a copy of it, less that site's energy. A structure counts as rearranged, and not as a site, if an atom of the slab has left its place, or if the adatom lies over 2 Å below where it would touch the slab from above (by covalent radii).", "energies_eV": {"barrier for hopping, in the easiest direction": {"r²SCAN+rVV10": 0.352, "PBEsol": 0.413, "RPBE": 0.338}, "adsorption energy": {"r²SCAN+rVV10": -3.596, "PBEsol": -4.008, "RPBE": -3.136}}, "agreement_between_methods": ["The barrier for hopping spans 0.075 eV among these 3 methods, or 20% of their mean size.", "The adsorption energy spans 0.872 eV among these 3 methods, or 24% of their mean size.", "They agree on the sign of each energy that more than one of them gives."], "rates_per_second": {"about": "At 25, 100, 250 and 400 °C, for crossing one copy of that saddle from the site that its barrier counts from, by transition-state theory with no tunnelling or recrossing. Every method takes r²SCAN+rVV10's prefactors, which treat the adatom alone, on a held slab, as a quantum harmonic oscillator. The prefactors haven't been checked against measurements, and an error of 0.1 eV in a barrier changes a rate 49-fold at 25 °C and 5.6-fold at 400 °C.", "hopping, in the easiest direction": {"prefactor": "2.4e12, 2.4e12, 2.4e12, 2.4e12 (from vibrations of 2.2, 3.4 and 5.6 THz at the site, and 3.2 and 5.5 THz across the saddle)", "r²SCAN+rVV10": "2.7e6, 4.3e7, 9.9e8, 5.6e9", "PBEsol": "2.6e5, 6.4e6, 2.6e8, 2.0e9", "RPBE": "4.7e6, 6.6e7, 1.3e9, 7.2e9", "fastest_over_slowest": "19, 10, 5.3, 3.6"}}, "routes_in_r²SCAN+rVV10": {"barrier for hopping, in the easiest direction": "Routes of this height span the whole plane. On the corrected potential one of them has 1 move, of 2.8 Å, and advances by (-0.9, 2.6) Å."}, "sites_and_saddles_in_r²SCAN+rVV10": {"lowest site": {"place": "a long bridge (the lattice's own site)", "nearest_neighbours_A": "2 W at 2.60, 2 W at 3.00", "height_over_the_clean_slab's_outermost_atom_A": 2.02, "most_displaced_atom_of_the_slab": "W, by 0.04 Å", "adatom's_Bader_charge_e": 0.28, "adatom's_Hirshfeld_moment_muB": 4.29, "cell's_moment_muB": 3.59, "change_in_the_work_function_eV": -0.46, "atoms_around_the_adatom_A": "Mn 0.00 0.00 0.00; W 0.94 1.34 -2.02; W -0.95 -1.34 -2.02; W 1.84 -1.30 -1.98; W -1.84 1.30 -1.98; W 0.00 0.00 -4.16"}, "saddle of the hop": {"energy_over_the_lowest_site_eV": 0.352, "place": "a short bridge", "nearest_neighbours_A": "2 W at 2.58", "height_over_the_clean_slab's_outermost_atom_A": 2.12, "most_displaced_atom_of_the_slab": "W, by 0.06 Å", "adatom's_Bader_charge_e": 0.31, "adatom's_Hirshfeld_moment_muB": 4.36, "cell's_moment_muB": 3.68, "change_in_the_work_function_eV": -0.52, "adatom's_rough_share_of_the_motion_along_the_path": 0.99, "atoms_around_the_adatom_A": "Mn 0.00 0.00 0.00; W -0.46 1.37 -2.13; W 0.46 -1.37 -2.13; W -2.30 -1.30 -2.09; W 2.30 1.30 -2.10; W -3.23 1.32 -2.10; W 3.23 -1.32 -2.10"}}, "in_the_other_searches": {"RPBE": {"lowest site": {"place": "a long bridge (the lattice's own site)", "nearest_neighbours_A": "2 W at 2.58, 2 W at 2.99", "size_of_the_adatom's_moment_muB": 3.88}, "saddle of the easiest hop": {"place": "a short bridge", "nearest_neighbours_A": "2 W at 2.56", "size_of_the_adatom's_moment_muB": 3.99}}}, "clean_surface": {"work_function_eV": {"r²SCAN+rVV10": 4.92, "PBEsol": 4.86, "RPBE": 4.61}, "top_layer's_d_band_centre_from_the_Fermi_level_eV": {"r²SCAN+rVV10": {"W": 0.03}}}, "free_atom": {"moment_muB": {"r²SCAN+rVV10": 5.0, "PBEsol": 5.0, "RPBE": 5.0}}, "run_times": ["r²SCAN+rVV10 relaxation of a bulk metal in the DFT code (1 atoms): 9 s on 8 vCPUs (AMD EPYC).", "r²SCAN+rVV10 relaxation of a clean slab (64 atoms): 472 s on 16 vCPUs (AMD EPYC).", "search for sites and paths on the learned potential PET-OMat-S v1.0.0 (65 atoms): 55 s on 8 vCPUs (Intel Xeon).", "r²SCAN+rVV10 single points that steer the search in the DFT code, 3 runs (65 atoms): 12 to 18 s each on one H100.", "search for sites and paths on the learned potential PET-OMat-S v1.0.0, corrected to the DFT points so far, 6 runs (65 atoms): 114 to 259 s each on 8 vCPUs (AMD EPYC, Intel Xeon).", "r²SCAN+rVV10 points that settle a minimum, and its search for lower states, in the DFT code, 3 runs (65 atoms): 45 to 73 s each on one H100.", "r²SCAN+rVV10 points that settle a saddle, and its search for lower states, in the DFT code, 2 runs (65 atoms): 80 to 146 s each on one H100.", "r²SCAN+rVV10 single point of a clean slab, with the search for lower states, in the DFT code (64 atoms): 783 s on 16 vCPUs (AMD EPYC).", "r²SCAN+rVV10 states of a free atom in the DFT code (1 atoms): 39 s on 8 vCPUs (AMD EPYC).", "r²SCAN+rVV10 single points for the adatom's vibrations in the DFT code, 2 runs (65 atoms): 35 to 44 s each on one H100.", "PBEsol relaxation of a bulk metal in the DFT code (1 atoms): 8 s on 8 vCPUs (AMD EPYC).", "PBEsol relaxation of a clean slab, 2 runs (64 atoms): 21 to 381 s each on 16 vCPUs (AMD EPYC, Intel Xeon).", "PBEsol single point of a clean slab, with the search for lower states, in the DFT code (64 atoms): 325 s on 16 vCPUs (AMD EPYC).", "PBEsol states of a free atom in the DFT code (1 atoms): 10 s on 8 vCPUs (AMD EPYC).", "PBEsol points that settle a saddle, and its search for lower states, in the DFT code (65 atoms): 78 s on one H100.", "PBEsol points that settle a minimum, and its search for lower states, in the DFT code (65 atoms): 36 s on one H100.", "RPBE relaxation of a bulk metal in the DFT code (1 atoms): 7 s on 8 vCPUs (AMD EPYC).", "RPBE relaxation of a clean slab, 2 runs (64 atoms): 24 to 1,897 s each on 16 vCPUs (AMD EPYC, Intel Xeon).", "RPBE single point of a clean slab, with the search for lower states, in the DFT code (64 atoms): 338 s on 16 vCPUs (Intel Xeon 6975P-C).", "RPBE states of a free atom in the DFT code (1 atoms): 13 s on 8 vCPUs (AMD EPYC).", "RPBE points that settle a saddle, and its search for lower states, in the DFT code, 3 runs (65 atoms): 47 to 69 s each on one H100.", "RPBE points that settle a minimum, and its search for lower states, in the DFT code, 2 runs (65 atoms): 54 to 86 s each on one H100."]}